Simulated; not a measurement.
{"formula": "ErCl3", "space_group": "C2/m", "property": "Bader charges", "method": {"name": "r²SCAN+rVV10, with Bader's analysis of the density", "program": "our DFT code", "known_error": "In our tests on ten compounds of lanthanides with 4f in the core, our DFT code's charge on the lanthanide was 0.03 to 0.08 e higher than VASP's, and no other element's differed by more."}, "notes": ["A Bader charge is not an oxidation state: in a salt it's usually smaller, and in an alloy it also counts how the atoms share the space.", "Our own script averages the atoms' charges, and gives any maximum of the density on a bond between two like atoms of a non-metal or metalloid to those atoms.", "The remaining notes are on the crystal's structure and ground state.", "A real form can lie above another if it is made at high pressure or temperature. DFT can also misrank two forms, as r²SCAN puts rutile above anatase, and hcp Co above bcc.", "Er is calculated as trivalent, with its 4f electrons held in the core, so their moment and levels are left out. Its PAW file is pslibrary's, regenerated with an added f projector that was set by agreement with VASP.", "The gap in r²SCAN+rVV10 is usually too narrow, but the 4f levels that are left out, above all Pr's and Tb's, can really lie inside a wide gap, and make the real one narrower still."], "values": {"mean_charges_e": {"Er": 2.12, "Cl": -0.71}, "mean_basin_volumes_Å3": {"Er": 14.1, "Cl": 33.2}}, "structure": {"cell": {"a": 6.743, "b": 11.64, "c": 6.32, "beta": 110.66}, "sites": [["Er", "4g", 0, 0.1663, 0], ["Cl", "4i", 0.2205, 0, 0.2508], ["Cl", "8j", 0.2414, 0.1779, 0.7561]], "relaxed_in": "r²SCAN+rVV10", "starting_structure": "a measured one from the Crystallography Open Database"}, "ground_state": {"method": "r²SCAN+rVV10", "program": "our DFT code", "energy_above_hull_meV_per_atom": 12, "magnetic_order_without_4f_moments": "none"}, "notes_on_the_results": {"notes": ["The basins leave out 2% of the cell, where the density is under 0.001 electrons per bohr³.", "The remaining notes are on the crystal's structure and ground state.", "The crystal lies 12 meV per atom above another structure of this formula, one built by analogy with a form of DyCl₃, in space group Cmcm."]}, "run_times": {"this_property": ["Our DFT code, r²SCAN+rVV10 single point with Bader charges (8 atoms, 180 k-points): 18 s on 4 vCPUs (AMD EPYC)."]}}